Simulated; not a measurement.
{"formula": "Ag3(NO3)2(N3)", "space_group": "Cmc2_1", "property": "large polarons", "method": {"name": "r²SCAN, by Fröhlich's model and Feynman's solution of it, from the band masses, the Born charges and the vibrations at Γ", "program": "dft", "known_error": "In our tests on six simple semiconductors and halides, the electrons' coupling lay within 20% of the value that follows from measurements in five (listed by Devreese, arXiv:cond-mat/0004497) and was half of it in CuCl (whose measured phonon we took from memory), and holes, edges of d or f bands and compounds of Pb, Bi or Po weren't tested."}, "notes": ["Masses are in electron masses, at the polar phonons' energy from each band edge, and α is the Fröhlich coupling. The model leaves out short-range forces, which can trap a carrier whatever its α.", "Here k is in the reciprocal vectors of the cell that is given.", "The remaining notes are on the crystal's structure and ground state.", "r²SCAN makes azides too stable beside N₂. So an azide can seem stable though the real one would release energy by giving off N₂.", "r²SCAN puts Cu's and Ag's filled d levels too high, so such a compound's gap is typically 0.8 to 1.5 eV too narrow, and can close."], "caution": "Some of these results are doubtful; see the notes after them.", "structure": {"cell": {"a": 13.205, "b": 5.857, "c": 9.278}, "sites": [["Ag", "4a", 0, 0.0774, 0], ["Ag", "8b", 0.1374, 0.4087, 0.4387], ["N", "4a", 0, 0.2939, 0.5876], ["N", "4a", 0, 0.3234, 0.713], ["N", "4a", 0, 0.3585, 0.8378], ["N", "8b", 0.1979, 0.1288, 0.1697], ["O", "8b", 0.1122, 0.1676, 0.2238], ["O", "8b", 0.2016, 0.0614, 0.0399], ["O", "8b", 0.2235, 0.3416, 0.7399]], "relaxed_in": "r²SCAN", "starting_structure": "a measured one from the Crystallography Open Database"}, "values": {"electron_frohlich_coupling": 6.19, "electron_polaron_binding_meV": null, "electron_polaron_mass_m_e": null, "hole_frohlich_coupling": null, "hole_polaron_binding_meV": null, "hole_polaron_mass_m_e": null, "mean_longitudinal_polar_phonon_meV": 22}, "ground_state": {"method": "r²SCAN", "program": "dft", "energy_above_hull_meV_per_atom": 168, "magnetic_order": "none"}, "notes_on_the_results": {"notes": ["ε∞ is 3.70 and ε₀ is 8.11, and 1/ε∞ − 1/ε₀, as a mean over directions, is 0.151. The longitudinal polar modes that screen most lie between 9 and 168 meV. One mean stands for them only roughly.", "Electrons, at a point near k = (0, 0.47, 0): the conductivity mass is 1.9, and α uses ⟨√m⟩² = 2.1. Summed over the polar modes, α is 6.19, and with a mean phonon of 22 meV the length √(ħ/2mω) is 9.0 Å. The polaron is bound by 155 meV, and its mass is 23. By direction and band, the masses run from about 1.2 to 6.0 or more, so one mass stands for them only roughly. The polaron's binding and mass count as no value, since so strongly coupled a carrier may well trap itself and hop, which a large polaron's model doesn't describe. Another valley at the zone-boundary point k = (1, 0, 0), 0.12 eV further from the gap, is left out.", "Holes, at the zone-boundary point k = (1, 0, 0): the conductivity mass is 1.6, and α uses ⟨√m⟩² = 1.9. Summed over the polar modes, α is 6.14, and with a mean phonon of 22 meV the length √(ħ/2mω) is 9.5 Å. The polaron is bound by 149 meV, and its mass is 38. With the band's anisotropy, the coupling is taken to add to the polaron's mass as α = 7.64 would in a round band. By direction and band, the masses run from about 0.60 to 6.2 or more, so one mass stands for them only roughly. The polaron's binding and mass are unsure, since so strongly coupled a carrier may well trap itself and hop, which a large polaron's model doesn't describe. None of these numbers for the holes counts as a value, since in r²SCAN another valley at a point near k = (0, 0.47, 0), or a flat stretch of the band, lies within 0.05 eV of their edge, and the model leaves that out."]}, "run_times": {"this_property": ["r²SCAN DFPT Γ-point phonons, permittivity and Born charges with their ground state (28 atoms, 48 k-points, further k-points of its own for the field's response): 1.7 min on 16 vCPUs (AMD EPYC).", "r²SCAN DFPT Γ-point phonons with their ground state (28 atoms, 192 k-points): 3.5 min on 16 vCPUs (AMD EPYC).", "r²SCAN single point with band energies, 2 runs (28 atoms, 45 k-points): 20 s (bands at 56 k-points) and 22 s (bands at 98 k-points) on 16 vCPUs (AMD EPYC).", "r²SCAN single point with band energies, 5 runs (28 atoms, 45 k-points): from 34 s (bands at 1 k-point) to 44 s (bands at 7 k-points) on 4 vCPUs (Intel Xeon), summing to 3.4 min.", "Together these used 1.8 vCPU-hours."]}}